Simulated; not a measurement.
{"series": "on α-cristobalite SiO₂(101) with 4.9 single silanols per nm²: first HfCp(NMe₂)₃ binds at O–H and loses NMe₂ as HNMe₂; and in this step HY replaces the grafted group's Cp with Y, releasing CpH", "what_changes": "the molecule HY", "about": "These values are gathered from the members' own records, and the series may have further members that aren't given here. A pair of members is compared in the methods that have both. The methods disagree on it if two put it in opposite orders, each by more than any stated margin, and it's otherwise too close to tell if one is within that margin. Signs are counted likewise. A percentage is null where the mean size is within the margin. Agreement between methods doesn't show that they're right.", "quantities": [{"quantity": "the barrier from the lowest earlier minimum on the surface to the saddle, in eV", "methods_and_checks": ["Plane-wave PAW DFT on slabs in the DFT code, with no zero-point terms. A learned potential proposed the structures, r²SCAN+rVV10 converged them, and any other method is a single point on those. This sort of step missed our check against measurements. Against 4 measured apparent activation energies, of silanes with silica's OH and of water with Al–CH₃, with zero-point terms added, r²SCAN+rVV10 was off by 0.27 eV on average (31% of their mean size), and too low in 2. On the same structures the error was 0.26 eV (30%) in HSE06-D3(BJ), 0.28 eV (33%) in rev-vdW-DF2, 0.48 eV (56%) in RPBE. Of 5 differences over 0.3 eV between those cases, r²SCAN+rVV10 had the right sign in 3, and was off by 0.45 eV (55%) on average. One reference was measured in supercritical CO₂, and one is our slope through two measured rates. No barrier of a metal precursor, or on a nitride, was checked. As a rough test of energies, one molecule's ligand exchanges in r²SCAN+rVV10 released this share of a whole cycle's measured heat, which includes the film's condensation: 72% for Al₂O₃. RPBE has no dispersion term, so can put a state that dispersion binds, as it does a large adsorbed molecule, far too high. The methods' agreement is therefore also counted without it."], "members": [{"member": "H₂O", "note": "Its own record lists a doubt. Its path starts with a bond already parted, so its barrier may be only a later part's.", "r²SCAN+rVV10": 1.07, "HSE06-D3(BJ)": 1.19, "rev-vdW-DF2": 1.03, "RPBE": 1.09, "ωB97M-V": 1.22}, {"member": "NH₃", "note": "Its own record lists a doubt. Its path starts with a bond already parted, so its barrier may be only a later part's.", "r²SCAN+rVV10": 1.57, "HSE06-D3(BJ)": 1.59, "rev-vdW-DF2": 1.48, "RPBE": 1.41, "ωB97M-V": 1.78}], "agreement": {"margin": 0.03, "all methods but RPBE": {"on_each_member's_sign": {"agree": 2, "disagree": 0}, "on_each_pair's_order": {"agree": 1, "disagree": 0}}, "all methods": {"on_each_member's_sign": {"agree": 2, "disagree": 0}, "on_each_pair's_order": {"agree": 1, "disagree": 0}}, "HSE06-D3(BJ) against r²SCAN+rVV10": {"on_each_member's_sign": {"agree": 2, "disagree": 0}, "on_each_pair's_order": {"agree": 1, "disagree": 0}, "mean_difference": 0.07, "mean_absolute_difference_as_percent_of_the_mean_size": 5.3, "mean_absolute_difference_in_changes_between_members_as_percent_of_their_mean_size": 20.0}, "rev-vdW-DF2 against r²SCAN+rVV10": {"on_each_member's_sign": {"agree": 2, "disagree": 0}, "on_each_pair's_order": {"agree": 1, "disagree": 0}, "mean_difference": -0.065, "mean_absolute_difference_as_percent_of_the_mean_size": 4.9, "mean_absolute_difference_in_changes_between_members_as_percent_of_their_mean_size": 10.0}, "ωB97M-V against r²SCAN+rVV10": {"on_each_member's_sign": {"agree": 2, "disagree": 0}, "on_each_pair's_order": {"agree": 1, "disagree": 0}, "mean_difference": 0.18, "mean_absolute_difference_as_percent_of_the_mean_size": 13.6, "mean_absolute_difference_in_changes_between_members_as_percent_of_their_mean_size": 12.0}, "RPBE against r²SCAN+rVV10": {"on_each_member's_sign": {"agree": 2, "disagree": 0}, "on_each_pair's_order": {"agree": 1, "disagree": 0}, "mean_difference": -0.07, "mean_absolute_difference_as_percent_of_the_mean_size": 6.8, "mean_absolute_difference_in_changes_between_members_as_percent_of_their_mean_size": 36.0}}}, {"quantity": "the largest rise on the whole way from the reactants to the products, any desorption included, in eV", "methods_and_checks": ["Plane-wave PAW DFT on slabs in the DFT code, with no zero-point terms. A learned potential proposed the structures, r²SCAN+rVV10 converged them, and any other method is a single point on those. This sort of step missed our check against measurements. Against 4 measured apparent activation energies, of silanes with silica's OH and of water with Al–CH₃, with zero-point terms added, r²SCAN+rVV10 was off by 0.27 eV on average (31% of their mean size), and too low in 2. On the same structures the error was 0.26 eV (30%) in HSE06-D3(BJ), 0.28 eV (33%) in rev-vdW-DF2, 0.48 eV (56%) in RPBE. Of 5 differences over 0.3 eV between those cases, r²SCAN+rVV10 had the right sign in 3, and was off by 0.45 eV (55%) on average. One reference was measured in supercritical CO₂, and one is our slope through two measured rates. No barrier of a metal precursor, or on a nitride, was checked. As a rough test of energies, one molecule's ligand exchanges in r²SCAN+rVV10 released this share of a whole cycle's measured heat, which includes the film's condensation: 72% for Al₂O₃. RPBE has no dispersion term, so can put a state that dispersion binds, as it does a large adsorbed molecule, far too high. The methods' agreement is therefore also counted without it."], "members": [{"member": "H₂O", "note": "Its own record lists a doubt. Its path starts with a bond already parted, so its barrier may be only a later part's.", "r²SCAN+rVV10": 1.07, "HSE06-D3(BJ)": 1.19, "rev-vdW-DF2": 1.03, "RPBE": 1.09, "ωB97M-V": 1.22}, {"member": "NH₃", "note": "Its own record lists a doubt. Its path starts with a bond already parted, so its barrier may be only a later part's.", "r²SCAN+rVV10": 1.71, "HSE06-D3(BJ)": 1.71, "rev-vdW-DF2": 1.56, "RPBE": 1.41, "ωB97M-V": 1.78}], "agreement": {"margin": 0.03, "all methods but RPBE": {"on_each_member's_sign": {"agree": 2, "disagree": 0}, "on_each_pair's_order": {"agree": 1, "disagree": 0}}, "all methods": {"on_each_member's_sign": {"agree": 2, "disagree": 0}, "on_each_pair's_order": {"agree": 1, "disagree": 0}}, "HSE06-D3(BJ) against r²SCAN+rVV10": {"on_each_member's_sign": {"agree": 2, "disagree": 0}, "on_each_pair's_order": {"agree": 1, "disagree": 0}, "mean_difference": 0.06, "mean_absolute_difference_as_percent_of_the_mean_size": 4.3, "mean_absolute_difference_in_changes_between_members_as_percent_of_their_mean_size": 18.7}, "rev-vdW-DF2 against r²SCAN+rVV10": {"on_each_member's_sign": {"agree": 2, "disagree": 0}, "on_each_pair's_order": {"agree": 1, "disagree": 0}, "mean_difference": -0.095, "mean_absolute_difference_as_percent_of_the_mean_size": 6.8, "mean_absolute_difference_in_changes_between_members_as_percent_of_their_mean_size": 17.2}, "ωB97M-V against r²SCAN+rVV10": {"on_each_member's_sign": {"agree": 2, "disagree": 0}, "on_each_pair's_order": {"agree": 1, "disagree": 0}, "mean_difference": 0.11, "mean_absolute_difference_as_percent_of_the_mean_size": 7.9, "mean_absolute_difference_in_changes_between_members_as_percent_of_their_mean_size": 12.5}, "RPBE against r²SCAN+rVV10": {"on_each_member's_sign": {"agree": 2, "disagree": 0}, "on_each_pair's_order": {"agree": 1, "disagree": 0}, "mean_difference": -0.14, "mean_absolute_difference_as_percent_of_the_mean_size": 11.5, "mean_absolute_difference_in_changes_between_members_as_percent_of_their_mean_size": 50.0}}}, {"quantity": "the saddle's energy from the gas, in eV", "methods_and_checks": ["Plane-wave PAW DFT on slabs in the DFT code, with no zero-point terms. A learned potential proposed the structures, r²SCAN+rVV10 converged them, and any other method is a single point on those. This sort of step missed our check against measurements. Against 4 measured apparent activation energies, of silanes with silica's OH and of water with Al–CH₃, with zero-point terms added, r²SCAN+rVV10 was off by 0.27 eV on average (31% of their mean size), and too low in 2. On the same structures the error was 0.26 eV (30%) in HSE06-D3(BJ), 0.28 eV (33%) in rev-vdW-DF2, 0.48 eV (56%) in RPBE. Of 5 differences over 0.3 eV between those cases, r²SCAN+rVV10 had the right sign in 3, and was off by 0.45 eV (55%) on average. One reference was measured in supercritical CO₂, and one is our slope through two measured rates. No barrier of a metal precursor, or on a nitride, was checked. As a rough test of energies, one molecule's ligand exchanges in r²SCAN+rVV10 released this share of a whole cycle's measured heat, which includes the film's condensation: 72% for Al₂O₃. RPBE has no dispersion term, so can put a state that dispersion binds, as it does a large adsorbed molecule, far too high. The methods' agreement is therefore also counted without it."], "members": [{"member": "H₂O", "note": "Its own record lists a doubt. Its path starts with a bond already parted, so its barrier may be only a later part's.", "r²SCAN+rVV10": 0.28, "HSE06-D3(BJ)": 0.43, "rev-vdW-DF2": 0.3, "RPBE": 0.74, "ωB97M-V": 0.52}, {"member": "NH₃", "note": "Its own record lists a doubt. Its path starts with a bond already parted, so its barrier may be only a later part's.", "r²SCAN+rVV10": 0.83, "HSE06-D3(BJ)": 0.86, "rev-vdW-DF2": 0.78, "RPBE": 1.08, "ωB97M-V": 1.12}], "agreement": {"margin": 0.03, "all methods but RPBE": {"on_each_member's_sign": {"agree": 2, "disagree": 0}, "on_each_pair's_order": {"agree": 1, "disagree": 0}}, "all methods": {"on_each_member's_sign": {"agree": 2, "disagree": 0}, "on_each_pair's_order": {"agree": 1, "disagree": 0}}, "HSE06-D3(BJ) against r²SCAN+rVV10": {"on_each_member's_sign": {"agree": 2, "disagree": 0}, "on_each_pair's_order": {"agree": 1, "disagree": 0}, "mean_difference": 0.09, "mean_absolute_difference_as_percent_of_the_mean_size": 16.2, "mean_absolute_difference_in_changes_between_members_as_percent_of_their_mean_size": 21.8}, "rev-vdW-DF2 against r²SCAN+rVV10": {"on_each_member's_sign": {"agree": 2, "disagree": 0}, "on_each_pair's_order": {"agree": 1, "disagree": 0}, "mean_difference": -0.015, "mean_absolute_difference_as_percent_of_the_mean_size": 6.3, "mean_absolute_difference_in_changes_between_members_as_percent_of_their_mean_size": 12.7}, "ωB97M-V against r²SCAN+rVV10": {"on_each_member's_sign": {"agree": 2, "disagree": 0}, "on_each_pair's_order": {"agree": 1, "disagree": 0}, "mean_difference": 0.265, "mean_absolute_difference_as_percent_of_the_mean_size": 47.7, "mean_absolute_difference_in_changes_between_members_as_percent_of_their_mean_size": 9.1}, "RPBE against r²SCAN+rVV10": {"on_each_member's_sign": {"agree": 2, "disagree": 0}, "on_each_pair's_order": {"agree": 1, "disagree": 0}, "mean_difference": 0.355, "mean_absolute_difference_as_percent_of_the_mean_size": 64.0, "mean_absolute_difference_in_changes_between_members_as_percent_of_their_mean_size": 38.2}}}, {"quantity": "the adsorption energy, in eV", "methods_and_checks": ["Plane-wave PAW DFT on slabs in the DFT code, with no zero-point terms. A learned potential proposed the structures, r²SCAN+rVV10 converged them, and any other method is a single point on those. This sort of step missed our check against measurements. Against 4 measured apparent activation energies, of silanes with silica's OH and of water with Al–CH₃, with zero-point terms added, r²SCAN+rVV10 was off by 0.27 eV on average (31% of their mean size), and too low in 2. On the same structures the error was 0.26 eV (30%) in HSE06-D3(BJ), 0.28 eV (33%) in rev-vdW-DF2, 0.48 eV (56%) in RPBE. Of 5 differences over 0.3 eV between those cases, r²SCAN+rVV10 had the right sign in 3, and was off by 0.45 eV (55%) on average. One reference was measured in supercritical CO₂, and one is our slope through two measured rates. No barrier of a metal precursor, or on a nitride, was checked. As a rough test of energies, one molecule's ligand exchanges in r²SCAN+rVV10 released this share of a whole cycle's measured heat, which includes the film's condensation: 72% for Al₂O₃. RPBE has no dispersion term, so can put a state that dispersion binds, as it does a large adsorbed molecule, far too high. The methods' agreement is therefore also counted without it."], "members": [{"member": "H₂O", "note": "Its own record lists a doubt. Its path starts with a bond already parted, so its barrier may be only a later part's.", "r²SCAN+rVV10": -0.79, "HSE06-D3(BJ)": -0.76, "rev-vdW-DF2": -0.72, "RPBE": -0.34, "ωB97M-V": -0.7}, {"member": "NH₃", "note": "Its own record lists a doubt. Its path starts with a bond already parted, so its barrier may be only a later part's.", "r²SCAN+rVV10": -0.74, "HSE06-D3(BJ)": -0.73, "rev-vdW-DF2": -0.7, "RPBE": -0.33, "ωB97M-V": -0.67}], "agreement": {"margin": 0.03, "all methods but RPBE": {"on_each_member's_sign": {"agree": 2, "disagree": 0}, "on_each_pair's_order": {"agree": 0, "disagree": 0, "too_close_to_tell": 1}}, "all methods": {"on_each_member's_sign": {"agree": 2, "disagree": 0}, "on_each_pair's_order": {"agree": 0, "disagree": 0, "too_close_to_tell": 1}}, "HSE06-D3(BJ) against r²SCAN+rVV10": {"on_each_member's_sign": {"agree": 2, "disagree": 0}, "on_each_pair's_order": {"agree": 0, "disagree": 0, "too_close_to_tell": 1}, "mean_difference": 0.02, "mean_absolute_difference_as_percent_of_the_mean_size": 2.6, "mean_absolute_difference_in_changes_between_members_as_percent_of_their_mean_size": 40.0}, "rev-vdW-DF2 against r²SCAN+rVV10": {"on_each_member's_sign": {"agree": 2, "disagree": 0}, "on_each_pair's_order": {"agree": 0, "disagree": 0, "too_close_to_tell": 1}, "mean_difference": 0.055, "mean_absolute_difference_as_percent_of_the_mean_size": 7.2, "mean_absolute_difference_in_changes_between_members_as_percent_of_their_mean_size": 60.0}, "ωB97M-V against r²SCAN+rVV10": {"on_each_member's_sign": {"agree": 2, "disagree": 0}, "on_each_pair's_order": {"agree": 0, "disagree": 0, "too_close_to_tell": 1}, "mean_difference": 0.08, "mean_absolute_difference_as_percent_of_the_mean_size": 10.5, "mean_absolute_difference_in_changes_between_members_as_percent_of_their_mean_size": 40.0}, "RPBE against r²SCAN+rVV10": {"on_each_member's_sign": {"agree": 2, "disagree": 0}, "on_each_pair's_order": {"agree": 0, "disagree": 0, "too_close_to_tell": 1}, "mean_difference": 0.43, "mean_absolute_difference_as_percent_of_the_mean_size": 56.2, "mean_absolute_difference_in_changes_between_members_as_percent_of_their_mean_size": 80.0}}}, {"quantity": "the reaction energy, in eV", "methods_and_checks": ["Plane-wave PAW DFT on slabs in the DFT code, with no zero-point terms. A learned potential proposed the structures, r²SCAN+rVV10 converged them, and any other method is a single point on those. This sort of step missed our check against measurements. Against 4 measured apparent activation energies, of silanes with silica's OH and of water with Al–CH₃, with zero-point terms added, r²SCAN+rVV10 was off by 0.27 eV on average (31% of their mean size), and too low in 2. On the same structures the error was 0.26 eV (30%) in HSE06-D3(BJ), 0.28 eV (33%) in rev-vdW-DF2, 0.48 eV (56%) in RPBE. Of 5 differences over 0.3 eV between those cases, r²SCAN+rVV10 had the right sign in 3, and was off by 0.45 eV (55%) on average. One reference was measured in supercritical CO₂, and one is our slope through two measured rates. No barrier of a metal precursor, or on a nitride, was checked. As a rough test of energies, one molecule's ligand exchanges in r²SCAN+rVV10 released this share of a whole cycle's measured heat, which includes the film's condensation: 72% for Al₂O₃. RPBE has no dispersion term, so can put a state that dispersion binds, as it does a large adsorbed molecule, far too high. The methods' agreement is therefore also counted without it."], "members": [{"member": "H₂O", "note": "Its own record lists a doubt. Its path starts with a bond already parted, so its barrier may be only a later part's.", "r²SCAN+rVV10": 0.14, "HSE06-D3(BJ)": 0.19, "rev-vdW-DF2": 0.09, "RPBE": -0.45, "ωB97M-V": 0.16}, {"member": "NH₃", "note": "Its own record lists a doubt. Its path starts with a bond already parted, so its barrier may be only a later part's.", "r²SCAN+rVV10": 0.78, "HSE06-D3(BJ)": 0.77, "rev-vdW-DF2": 0.67, "RPBE": 0.1, "ωB97M-V": 0.81}], "agreement": {"margin": 0.03, "all methods but RPBE": {"on_each_member's_sign": {"agree": 2, "disagree": 0}, "on_each_pair's_order": {"agree": 1, "disagree": 0}}, "all methods": {"on_each_member's_sign": {"agree": 1, "disagree": 1}, "on_each_pair's_order": {"agree": 1, "disagree": 0}}, "HSE06-D3(BJ) against r²SCAN+rVV10": {"on_each_member's_sign": {"agree": 2, "disagree": 0}, "on_each_pair's_order": {"agree": 1, "disagree": 0}, "mean_difference": 0.02, "mean_absolute_difference_as_percent_of_the_mean_size": 6.5, "mean_absolute_difference_in_changes_between_members_as_percent_of_their_mean_size": 9.4}, "rev-vdW-DF2 against r²SCAN+rVV10": {"on_each_member's_sign": {"agree": 2, "disagree": 0}, "on_each_pair's_order": {"agree": 1, "disagree": 0}, "mean_difference": -0.08, "mean_absolute_difference_as_percent_of_the_mean_size": 17.4, "mean_absolute_difference_in_changes_between_members_as_percent_of_their_mean_size": 9.4}, "ωB97M-V against r²SCAN+rVV10": {"on_each_member's_sign": {"agree": 2, "disagree": 0}, "on_each_pair's_order": {"agree": 1, "disagree": 0}, "mean_difference": 0.025, "mean_absolute_difference_as_percent_of_the_mean_size": 5.4, "mean_absolute_difference_in_changes_between_members_as_percent_of_their_mean_size": 1.6}, "RPBE against r²SCAN+rVV10": {"on_each_member's_sign": {"agree": 1, "disagree": 1}, "on_each_pair's_order": {"agree": 1, "disagree": 0}, "mean_difference": -0.635, "mean_absolute_difference_as_percent_of_the_mean_size": 138.0, "mean_absolute_difference_in_changes_between_members_as_percent_of_their_mean_size": 14.1}}}]}